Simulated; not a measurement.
{"formula": "SiC", "space_group": "F-43m", "property": "a dopant's or impurity's charge states, levels and formation energy", "of": {"defect": "Pb on C's site"}, "series": ["Guests on C's site in SiC (F-43m)", "Pb on C's site in different crystals"], "results": {"r²SCAN": {"method": {"name": "r²SCAN supercell at one k-point, searched from several starting structures in PBEsol, corrected for its size, and set against HSE06's band edges, with the energies of the states that are stable or nearly so from a larger supercell of 144 atoms", "program": "VASP 6.6.1 for the supercells and the alignment of the band edges, and our DFT code for the host's permittivities, gap in HSE06 and competing phases, with our own scripts for the search, the relaxations and the size correction", "known_error": "As it's run here, against 16 measured levels of s and p elements on a site (12 in Si or Ge), this method was 0.09 eV off on average, or 7% of the gap (34% at worst), where guessing mid-gap is 31% off. That passed our mark. It gave no value for 2 more. The tests of the method as it's run here weren't blind: the calculation, and our rules for which values count, were refined after results on those cases had been seen, though nothing was fitted to them. Formation energies were checked only for 8 interstitial 3d metals in Si, and were 0.43 eV (16%) from measured ones on average, and mostly too low.", "formation_energies": "They are VASP's, all shifted by under 0.01 eV, which is our DFT code's difference from it on single points at a charge of +1, each with its own elements. That is because VASP's PAW files here are lighter."}, "values": {"host_band_gap_in_HSE06_eV": 2.23, "stable_charges": [3, 2, 1, 0], "transition_levels": [{"charges": "+3/+2", "above_valence_band_eV": 0.48, "below_conduction_band_eV": 1.75}, {"charges": "+2/+1", "above_valence_band_eV": 0.85, "below_conduction_band_eV": 1.37}, {"charges": "+1/0", "above_valence_band_eV": 1.29, "below_conduction_band_eV": 0.94}], "formation_energy_with_fermi_level_at_valence_band_top_eV": {"+5": 7.33, "+4": 6.74, "+3": 6.61, "+2": 7.09, "+1": 7.94, "0": 9.23, "-1": 12.08}, "formation_energy_with_fermi_level_in_mid_gap_eV": 9.06, "growth_for_these_energies": {"favours_the_defect": "most", "chemical_potentials_from_elements_at_0_K_eV": {"Pb": 0.0, "C": -0.59}, "in_equilibrium_with": ["elemental Pb", "elemental Si"]}, "unpaired_electrons": {"+3": null, "+2": null, "+1": 1, "0": 0}}, "bader_charges": {"method": "Bader's partition of r²SCAN's density in our DFT code, on VASP's structures and spins, in units of e. They are usually much smaller than formal charges.", "by_the_cell's_charge": {"+3": {"guest": -0.38, "atom_that_it_replaces": -2.89, "nearest_neighbours": [{"element": "Si", "count": 4, "mean_charge": 2.62, "in_the_perfect_crystal": 2.89}]}, "+2": {"guest": -0.78, "atom_that_it_replaces": -2.89, "nearest_neighbours": [{"element": "Si", "count": 4, "mean_charge": 2.6, "in_the_perfect_crystal": 2.89}]}, "+1": {"guest": -1.27, "atom_that_it_replaces": -2.89, "nearest_neighbours": [{"element": "Si", "count": 4, "mean_charge": 2.6, "in_the_perfect_crystal": 2.89}]}, "0": {"guest": -1.64, "atom_that_it_replaces": -2.89, "nearest_neighbours": [{"element": "Si", "count": 4, "mean_charge": 2.59, "in_the_perfect_crystal": 2.89}]}}}, "second_code": {"method": "Our DFT code repeated the stable states in r²SCAN as single points on VASP's structures and spins, with its own PAW files and its own energies of the elements. It then searched each for a lower electronic state, with the spin free and the atoms held. The structures, the band edges, any change in a larger supercell and any hydrogen-like estimate are taken from the first calculation, so those aren't checked.", "levels_above_valence_band": {"(+3/+2)": {"VASP_eV": 0.48, "dft_eV": 0.51, "difference_as_percent_of_the_gap": 1.5}, "(+2/+1)": {"VASP_eV": 0.85, "dft_eV": 0.87, "difference_as_percent_of_the_gap": 0.8}, "(+1/0)": {"VASP_eV": 1.29, "dft_eV": 1.29, "difference_as_percent_of_the_gap": 0.2}}, "formation_energy_from_the_elements_in_mid_gap": {"VASP_eV": 9.64, "dft_eV": 9.64, "difference_as_percent": 0.0}, "search_by_charge": {"+3": "It found no state more than 0.05 eV lower.", "+2": "It found no state more than 0.05 eV lower.", "+1": "It found no state more than 0.05 eV lower.", "0": "It found no state more than 0.05 eV lower."}}, "g0w0": {"method": "Our DFT code ran G₀W₀ from r²SCAN, without spin–orbit coupling, on the host's own cell, with a k-mesh of 6×6×6, and on the defect's closed shells, with the supercell's 72 sites and one k-point. A closed shell's quasiparticle gives the level with the atoms held, and our own code corrects that for the cell's size, taking its charge as a point. VASP's energy of the relaxation that follows is added where an electron leaves, and subtracted where one arrives. A level that takes several electrons at once is the mean of its steps. These levels weren't converged in the cell's size or checked against measurements, and a d or f level can depend strongly on the functional from which G₀W₀ starts.", "host's_gap_eV": 2.59, "levels": {"(+1/0)": {"r²SCAN's_level_as_percent_of_HSE06's_gap": 58, "G₀W₀'s_level_above_its_valence_band_eV": 1.25, "as_percent_of_its_gap": 48, "steps": [{"from_charge": 0, "to_charge": 1, "G₀W₀'s_level_with_the_atoms_held_eV": 0.99, "r²SCAN's_relaxation_energy_eV": 0.31, "change_in_a_larger_supercell_eV": -0.06}]}}}}, "HSE06": {"method": {"name": "HSE06 supercell at one k-point, with the atoms relaxed from where r²SCAN left them after a search in PBEsol, and corrected for its size, with r²SCAN's changes of energy in a larger supercell of 144 atoms", "program": "Our DFT code, after the semilocal runs in VASP 6.6.1, with our own scripts for the search, the relaxations and the size correction", "known_error": "As it's run here, against 18 measured levels of s and p elements on a site (13 in Si or Ge), this method was 0.08 eV off on average, or 9% of the gap (36% at worst), and mostly too high, where guessing mid-gap is 32% off. That passed our mark. The tests of the method as it's run here weren't blind: the calculation, and our rules for which values count, were refined after results on those cases had been seen, though nothing was fitted to them."}, "values": {"host_band_gap_eV": 2.23, "stable_charges": [3, 2, 1, 0], "transition_levels": [{"charges": "+3/+2", "above_valence_band_eV": 0.36, "below_conduction_band_eV": 1.87}, {"charges": "+2/+1", "above_valence_band_eV": 0.66, "below_conduction_band_eV": 1.56}, {"charges": "+1/0", "above_valence_band_eV": 1.1, "below_conduction_band_eV": 1.13}], "capture_of_a_carrier": {"charge_before": 1, "captures": "electron", "zero_phonon_line_eV": 1.13, "relaxation_energy_eV": 0.38, "mean_phonon_energy_meV": 78, "huang_rhys_factor": 4.8, "classical_barrier_to_nonradiative_capture_eV": 0.37, "emission_peak_if_radiative_eV": 0.75, "emission_width_at_300_K_eV": 0.43}}}, "DD-RSH-CAM": {"method": {"name": "DD-RSH-CAM supercell at one k-point, with the atoms relaxed from where r²SCAN left them after a search in PBEsol, and corrected for its size, with r²SCAN's changes of energy in a larger supercell of 144 atoms", "program": "Our DFT code, after the semilocal runs in VASP 6.6.1, with our own scripts for the search, the relaxations and the size correction", "known_error": "As it's run here, against 16 measured levels of s and p elements on a site (13 in Si or Ge), this method was 0.10 eV off on average, or 10% of the gap (42% at worst), and mostly too high, where guessing mid-gap is 31% off. That passed our mark. It gave no value for 2 more. The tests of the method as it's run here weren't blind: the calculation, and our rules for which values count, were refined after results on those cases had been seen, though nothing was fitted to them."}, "values": {"host_band_gap_eV": 2.44, "stable_charges": [3, 2, 1, 0], "transition_levels": [{"charges": "+3/+2", "above_valence_band_eV": 0.52, "below_conduction_band_eV": 1.93}, {"charges": "+2/+1", "above_valence_band_eV": 0.84, "below_conduction_band_eV": 1.6}, {"charges": "+1/0", "above_valence_band_eV": 1.28, "below_conduction_band_eV": 1.17}], "capture_of_a_carrier": {"charge_before": 0, "captures": "hole", "zero_phonon_line_eV": 1.28, "relaxation_energy_eV": 0.36, "mean_phonon_energy_meV": 78, "huang_rhys_factor": 4.5, "classical_barrier_to_nonradiative_capture_eV": 0.6, "emission_peak_if_radiative_eV": 0.92, "emission_width_at_300_K_eV": 0.41}}}}, "formation_energy_from_the_elements_in_mid_gap": {"about": "The guest comes from its element at 0 K, and any atom that it replaces returns to its own, so no compound limits their chemical potentials. The Fermi level is in the middle of HSE06's gap, and each method has its own lowest charge there. The elements have r²SCAN's structures and magnetic orders in each method, but for weak moments and moves worth under 0.05 eV, and any change that r²SCAN found in a larger supercell is added in each. Unless it's noted otherwise, the r²SCAN and rev-vdW-DF2 values are VASP's, shifted by our DFT code's difference from it on single points in r²SCAN. The HSE06 value comes from the same code and supercells as its levels, with no dispersion forces. The rev-vdW-DF2 value comes from single points in VASP on r²SCAN's structures and spins, at each charge within 0.5 eV of the lowest in r²SCAN. HSE06's and rev-vdW-DF2's formation energies haven't been checked against measurements. The charge in mid-gap is +1 in r²SCAN, 0 in HSE06, +1 in rev-vdW-DF2.", "r²SCAN": {"program": "VASP, shifted towards our DFT code", "charge": 1, "energy_eV": 9.64}, "HSE06": {"program": "our DFT code", "charge": 0, "energy_eV": 9.53, "by_charge_with_fermi_level_at_valence_band_top_eV": {"+3": 7.41, "+2": 7.77, "+1": 8.43, "0": 9.53}}, "rev-vdW-DF2": {"program": "VASP, shifted towards our DFT code", "charge": 1, "energy_eV": 9.49}, "agreement": {"on_the_sign": "they agree", "spread_eV": 0.15, "spread_as_percent_of_the_mean_size": 2}}, "explaining_quantities": {"about": "These are for the first supercell, and the charges that came out stable, except those whose energy is only an estimate. Each functional relaxes from the last one's structure, and stops once it's predicted to gain under 8 meV more (16 in r²SCAN, after its first step), so distances may be a few hundredths of an Å off its own minimum, or still the last one's. One k-point can split bonds that should be equal, by as much as 6% for a soft centre in a narrow gap, and so a splitting of that size doesn't show a real distortion. A guest's move off its site may be false too. Orbitals are Kohn–Sham ones at the supercell's one k-point, which misses the band edges, and count from that functional's own valence-band top with no correction for the cell's charge, so they aren't transition levels. The nearest atoms needn't all be bonded.", "host_band_edges_on_r²SCAN's_structure_with_the_mean_potentials_aligned": {"r²SCAN": {"valence_band_top_eV": 0.0, "conduction_band_bottom_eV": 1.72}, "HSE06": {"valence_band_top_eV": -0.49, "conduction_band_bottom_eV": 1.74}}, "host_static_permittivity_in_r²SCAN_principal_values": [9.9, 9.9, 9.9], "r²SCAN": {"moments_and_shares": "within VASP's atomic spheres", "nearest_atoms_of_the_replaced_atom_Å": {"Si": [1.89, 1.89, 1.89, 1.89]}, "by_charge": {"+3": {"is_settled": false, "nearest_atoms_Å": {"Si": [2.4, 2.4, 2.41, 2.41]}, "guest_off_its_site_Å": 0.01, "largest_move_of_a_host_atom_Å": 0.52, "the_cell's_moment_μB": 3, "moment_on_the_guest_μB": 0.65, "highest_filled_orbital": {"eV": 0.33, "percent_on_the_guest": 28}, "lowest_empty_orbital": {"eV": 0.92, "percent_on_the_guest": 33}}, "+2": {"is_settled": false, "nearest_atoms_Å": {"Si": [2.35, 2.37, 2.4, 2.4]}, "guest_off_its_site_Å": 0.05, "largest_move_of_a_host_atom_Å": 0.5, "the_cell's_moment_μB": 2, "moment_on_the_guest_μB": 0.44, "highest_filled_orbital": {"eV": 0.56, "percent_on_the_guest": 33}, "lowest_empty_orbital": {"eV": 1.09, "percent_on_the_guest": 36}}, "+1": {"nearest_atoms_Å": {"Si": [2.3, 2.32, 2.33, 2.39]}, "guest_off_its_site_Å": 0.06, "largest_move_of_a_host_atom_Å": 0.46, "the_cell's_moment_μB": 1, "moment_on_the_guest_μB": 0.22, "highest_filled_orbital": {"eV": 0.69, "percent_on_the_guest": 33}, "lowest_empty_orbital": {"eV": 1.24, "percent_on_the_guest": 35}}, "0": {"nearest_atoms_Å": {"Si": [2.32, 2.32, 2.32, 2.32]}, "guest_off_its_site_Å": 0.0, "largest_move_of_a_host_atom_Å": 0.43, "the_cell's_moment_μB": 0, "highest_filled_orbital": {"eV": 0.89, "percent_on_the_guest": 33}, "lowest_empty_orbital": {"eV": 2.25, "percent_on_the_guest": 11}}}}, "HSE06": {"moments_and_shares": "Hirshfeld's and Voronoi's, in our DFT code", "nearest_atoms_of_the_replaced_atom_Å": {"Si": [1.89, 1.89, 1.89, 1.89]}, "by_charge": {"+3": {"nearest_atoms_Å": {"Si": [2.42, 2.43, 2.43, 2.43]}, "guest_off_its_site_Å": 0.0, "largest_move_of_a_host_atom_Å": 0.54, "the_cell's_moment_μB": 3, "moment_on_the_guest_μB": 0.79, "highest_filled_orbital": {"eV": 0.49, "percent_on_the_guest": 20}, "lowest_empty_orbital": {"eV": 1.5, "percent_on_the_guest": 19}}, "+2": {"nearest_atoms_Å": {"Si": [2.34, 2.35, 2.41, 2.42]}, "guest_off_its_site_Å": 0.06, "largest_move_of_a_host_atom_Å": 0.5, "the_cell's_moment_μB": 2, "moment_on_the_guest_μB": 0.53, "highest_filled_orbital": {"eV": 0.64, "percent_on_the_guest": 21}, "lowest_empty_orbital": {"eV": 1.62, "percent_on_the_guest": 22}}, "+1": {"nearest_atoms_Å": {"Si": [2.32, 2.33, 2.33, 2.4]}, "guest_off_its_site_Å": 0.07, "largest_move_of_a_host_atom_Å": 0.47, "the_cell's_moment_μB": 1, "moment_on_the_guest_μB": 0.26, "highest_filled_orbital": {"eV": 0.75, "percent_on_the_guest": 21}, "lowest_empty_orbital": {"eV": 1.78, "percent_on_the_guest": 22}}, "0": {"nearest_atoms_Å": {"Si": [2.29, 2.3, 2.3, 2.3]}, "guest_off_its_site_Å": 0.0, "largest_move_of_a_host_atom_Å": 0.42, "the_cell's_moment_μB": 0, "highest_filled_orbital": {"eV": 0.89, "percent_on_the_guest": 21}, "lowest_empty_orbital": {"eV": 2.82, "percent_on_the_guest": 3}}}}, "DD-RSH-CAM": {"moments_and_shares": "Hirshfeld's and Voronoi's, in our DFT code", "nearest_atoms_of_the_replaced_atom_Å": {"Si": [1.89, 1.89, 1.89, 1.89]}, "by_charge": {"+3": {"nearest_atoms_Å": {"Si": [2.41, 2.42, 2.42, 2.43]}, "guest_off_its_site_Å": 0.01, "largest_move_of_a_host_atom_Å": 0.53, "the_cell's_moment_μB": 3, "moment_on_the_guest_μB": 0.78, "highest_filled_orbital": {"eV": 0.47, "percent_on_the_guest": 20}, "lowest_empty_orbital": {"eV": 1.76, "percent_on_the_guest": 19}}, "+2": {"nearest_atoms_Å": {"Si": [2.35, 2.36, 2.41, 2.42]}, "guest_off_its_site_Å": 0.05, "largest_move_of_a_host_atom_Å": 0.5, "the_cell's_moment_μB": 2, "moment_on_the_guest_μB": 0.53, "highest_filled_orbital": {"eV": 0.69, "percent_on_the_guest": 21}, "lowest_empty_orbital": {"eV": 1.94, "percent_on_the_guest": 22}}, "+1": {"nearest_atoms_Å": {"Si": [2.32, 2.34, 2.34, 2.41]}, "guest_off_its_site_Å": 0.06, "largest_move_of_a_host_atom_Å": 0.47, "the_cell's_moment_μB": 1, "moment_on_the_guest_μB": 0.26, "highest_filled_orbital": {"eV": 0.79, "percent_on_the_guest": 21}, "lowest_empty_orbital": {"eV": 2.09, "percent_on_the_guest": 21}}, "0": {"no_atom_moved_in_this_functional": true, "nearest_atoms_Å": {"Si": [2.32, 2.32, 2.32, 2.32]}, "guest_off_its_site_Å": 0.0, "largest_move_of_a_host_atom_Å": 0.43, "the_cell's_moment_μB": 0, "highest_filled_orbital": {"eV": 0.96, "percent_on_the_guest": 21}, "lowest_empty_orbital": {"eV": 3.03, "percent_on_the_guest": 3}}}}}, "structure": {"host": {"relaxed_in": "r²SCAN", "relaxed_by": "our DFT code", "cell": {"a": 4.357}, "sites": [["Si", "4a", 0, 0, 0], ["C", "4c", 0.25, 0.25, 0.25]], "starting_structure": "a measured one from the Crystallography Open Database"}, "defect_in_r²SCAN": {"supercell_vectors_Å": [[0.0, -4.357, 8.713], [8.713, 0.0, 4.357], [-4.357, 8.713, 0.0]], "the_16_nearest_atoms_from_the_guest_by_charge_Å": {"+3, not settled": [["Si", -1.39, -1.38, -1.39], ["Si", 1.39, -1.38, 1.39], ["Si", -1.39, 1.4, 1.38], ["Si", 1.39, 1.4, -1.39], ["C", -2.23, -2.22, 0.0], ["C", -2.22, 0.01, 2.23], ["C", 2.23, 0.0, -2.23], ["C", -0.01, -2.23, 2.24], ["C", 0.0, -2.23, -2.23], ["C", 0.01, 2.24, 2.23], ["C", 2.23, -2.23, -0.01], ["C", 2.24, 0.01, 2.23], ["C", 2.24, 2.23, 0.0], ["C", -2.23, 2.25, -0.01], ["C", -2.24, 0.01, -2.24], ["C", -0.01, 2.24, -2.24]], "+2, not settled": [["Si", 1.39, 1.29, -1.39], ["Si", -1.4, 1.3, 1.39], ["Si", -1.38, -1.41, -1.36], ["Si", 1.37, -1.42, 1.37], ["C", 0.0, 2.19, 2.24], ["C", 2.25, 2.19, 0.0], ["C", -0.01, 2.19, -2.25], ["C", -2.25, 2.2, 0.0], ["C", 2.23, -0.04, 2.23], ["C", -2.24, -0.04, -2.23], ["C", 0.0, -2.28, -2.22], ["C", -2.24, -2.27, 0.01], ["C", -0.02, -2.27, 2.24], ["C", 2.23, -2.29, -0.01], ["C", 2.27, -0.06, -2.27], ["C", -2.28, -0.05, 2.28]], "+1": [["Si", 1.3, -1.39, 1.31], ["Si", 1.29, 1.31, -1.42], ["Si", -1.42, 1.32, 1.29], ["Si", -1.41, -1.34, -1.39], ["C", -0.03, 2.22, 2.18], ["C", 2.2, 2.2, -0.04], ["C", 2.22, -0.02, 2.21], ["C", -0.05, -2.25, -2.25], ["C", -2.27, -2.23, -0.03], ["C", 2.22, -2.29, -0.04], ["C", -0.05, -2.29, 2.24], ["C", 2.21, -0.03, -2.31], ["C", -2.3, -0.02, 2.23], ["C", -2.31, 2.25, -0.05], ["C", -0.05, 2.24, -2.32], ["C", -2.3, -0.01, -2.28]], "0": [["Si", -1.34, -1.33, -1.34], ["Si", 1.34, -1.34, 1.34], ["Si", -1.33, 1.35, 1.33], ["Si", 1.33, 1.34, -1.34], ["C", -2.24, 0.01, 2.26], ["C", 2.24, -0.01, -2.26], ["C", -2.26, -2.25, 0.0], ["C", -0.01, -2.27, -2.25], ["C", 0.01, 2.27, 2.25], ["C", 2.27, 2.25, -0.01], ["C", 2.27, 0.0, 2.26], ["C", 2.26, -2.27, 0.0], ["C", 0.0, -2.26, 2.27], ["C", -2.26, 2.27, 0.0], ["C", 0.0, 2.26, -2.27], ["C", -2.27, 0.0, -2.27]]}}}, "notes": {"on all the methods": ["Charges from +6 to −2 were calculated, in a supercell of 72 atoms whose images lie 9.7 Å apart. There, at one mean-value k-point, away from Γ, VASP relaxed 49 defect structures with PBEsol, and then, with r²SCAN, the best at each charge that the defect held. A relaxation stops, often at its first step in the second functional, once it is predicted to gain under 4 meV more in the first or 8 meV in the second (16 after its first step), and that gain is counted. One that runs out of steps may have up to 50 meV left. The size correction (after Kumagai and Oba) uses a static permittivity of 9.9. Of the structures in PBEsol, 20 began from random distortions, at charges of +4, +3, +2, +1 and 0. Where PBEsol left other forms near the best there, the lowest few were relaxed in r²SCAN too. That stage found no clearly lower state that is counted.", "An electron that might trap itself beside it wasn't sought.", "Only the nearest neighbours are listed, so longer bonds may be left out.", "Every value leaves out spin–orbit coupling, which in r²SCAN hardly changes the host's gap.", "The host was relaxed with its symmetry kept. On a coarser k-mesh that both codes took, VASP's gap with the supercell's PAW files differs from our DFT code's in HSE06 by +0.004 eV (+0.2%), and in DD-RSH-CAM by +0.025 eV (+1.0%).", "DD-RSH-CAM's share of exact exchange comes from the electronic permittivity in r²SCAN, and wasn't made self-consistent. Fitted to the screening in the random-phase approximation on r²SCAN's bands, its inverse range is 1.45 Å⁻¹.", "The search can still miss a lower structure. In 91 settled defects of a random sample, twelve further random starting structures at each charge that they held lowered the least energy at some Fermi level by over 0.1 eV in 11, in r²SCAN's first supercell. The median of those falls was 0.4 eV (17% of the gap), and the largest 1.9 eV. Counting unstable charges too, 27 of 424 states fell by over 0.1 eV. This record's values include no such further random structures.", "To scale any error here, 0.1 eV is 4.5% of this crystal's gap in HSE06. The tests and other runs of ours that the methods' notes cite mostly used earlier builds of the programs."], "on r²SCAN": ["Aligned by the mean electrostatic potential, HSE06's valence-band top lies 0.49 eV below r²SCAN's, and its conduction-band bottom 0.01 eV above r²SCAN's, whose gap is 1.72 eV with the supercell's settings. Unless it is said below, a deep level stays put while those edges move, so its depth changes by that edge's shift.", "With r²SCAN, VASP also relaxed the states that are stable or nearly so in a larger supercell, of 144 atoms whose images lie 12.7 Å apart, and corrected them likewise. That changed their energies by −0.24 eV at +4, −0.26 eV at +3, −0.11 eV at +2, −0.07 eV at +1, −0.06 eV at +1 with the hole trapped and −0.12 eV at 0. The results include those changes, while the structures and the relaxation that follows a capture are the first cell's. Any other charge takes the change of the nearest one that was repeated without a trapped carrier. Counting from the valence-band top, the first cell alone gave (+3/+2) at 0.33 eV; (+2/+1) at 0.82 eV; (+1/0) at 1.34 eV. A still larger cell might move (+3/+2) by up to as much again, either way.", "At a charge of 0, it has 4 Si at 2.32 Å, where C had 4 Si at 1.89 Å. At a charge of +1, with one unpaired electron and 48% of the atoms' spin on one Pb and one Si, it has 4 Si at 2.30 to 2.39 Å, where C had 4 Si at 1.89 Å. At a charge of +2, with two unpaired electrons and 35% of the atoms' spin on one Pb, it has 4 Si at 2.35 to 2.40 Å, where C had 4 Si at 1.89 Å. At a charge of +3, with three unpaired electrons and 35% of the atoms' spin on one Pb, it has 4 Si at 2.41 Å, where C had 4 Si at 1.89 Å.", "The atoms then move, by 1.1 amu^½ Å in mass-weighted distance, and give 0.31 eV to phonons, so the emission peaks at 0.97 eV. Of that relaxation, 0.11 eV is the correction for the cell's size, mostly for the ions' polarisation beyond it. The motion and its forces are only those within the cell. By the forces that set off that motion, the phonons' mean energy is 77 meV, and so the Huang–Rhys factor is 4.1. That makes the band 0.37 eV wide at half its height in the cold, and 0.38 eV at 300 K. The two states' parabolas cross 0.76 eV up, which is the classical barrier to capture without light. Any error in HSE06's gap passes into these energies. Stiff modes rule the phonons' mean energy, so the Huang–Rhys factor is a lower bound. In our tests of an earlier version of this method in GaN, emission peaks were 0.15 to 0.9 eV too low, or 4 to 26% of its gap.", "The spin isn't settled, since in the first supercell, with one unpaired electron the charge of +3 lies only about 0.01 eV higher than with three; and with no unpaired electrons the charge of +2 lies only about 0.03 eV higher than with two. Spin–orbit coupling is left out, and could move a level in the 6p shell of Pb by half an eV or more, though hardly one in its 6s shell.", "With the Fermi level at the valence-band top, the formation energy is 8.25 eV at a charge of +6 and 15.32 eV at −2. By these runs those charges are never stable, and in a larger cell the defect may not keep them.", "The supercell's shape and volume were held, and the strain around this Pb reaches its images, so the formation energies may be too high or too low.", "At a charge of +5, +4 and −1, where it isn't stable, the last carriers may be the band's own, which only so small a cell holds near the defect. The size correction reaches 6.4 eV in the first supercell, so the energy at a charge of +5, +4 and +3 is less sure. The level (+3/+2) lies inside r²SCAN's own valence band, and would leave the gap if it moved with that edge to HSE06's.", "The chemical potentials rest on energies at 0 K in r²SCAN, by our DFT code, of the elements, the host and any competing phases, each relaxed within its symmetry and searched for lower magnetic states in small cells. Those phases were picked from lists of known and predicted crystals by earlier calculations and learned potentials' estimates, so one may have been missed. Unmeasured cells that seem to be only the host with a little of the guest weren't counted."], "on HSE06": ["Our DFT code then relaxed the perfect cell and 13 of the defect's structures in HSE06, on the same lattice. The perfect cell's atoms hardly moved. The valence-band top is the perfect cell's highest level, moved by HSE06's step from its k-point to the true top, and the gap of 2.2 eV is HSE06's by our DFT code.", "At each structure's end our DFT code searched for a lower electronic state, with the net spin free. The atoms were held in that search, so it can miss a state that is lower only once they have moved. For the states that count it found none more than 0.03 eV lower.", "With r²SCAN, VASP also relaxed the states that are stable or nearly so in a larger supercell, of 144 atoms whose images lie 12.7 Å apart, and corrected them likewise. That changed their energies by −0.24 eV at +4, −0.26 eV at +3, −0.11 eV at +2, −0.07 eV at +1 and −0.12 eV at 0. HSE06 wasn't run in that cell, and its energies at those charges are given the same changes. A still larger cell might move a level by up to as much again, either way. Any other charge takes the change of the nearest one that was repeated without a trapped carrier. Where its own hole is spread and not trapped, that state takes the change of the one without it.", "As the Fermi level rises through the gap, the defect's charge goes from +3 to +2, then +1, then 0. (+3/+2) lies 0.36 eV above the valence-band top and 1.87 eV below the conduction-band bottom. (+2/+1) lies 0.66 eV above the valence-band top and 1.56 eV below the conduction-band bottom. (+1/0) lies 1.10 eV above the valence-band top and 1.13 eV below the conduction-band bottom. No negative state was found to be stable in the gap.", "At a charge of 0, it has 4 Si at 2.30 Å, where C had 4 Si at 1.89 Å. At a charge of +1, with one unpaired electron and 42% of the atoms' spin on one Pb and one Si, it has 4 Si at 2.32 to 2.40 Å, where C had 4 Si at 1.89 Å. At a charge of +2, with two unpaired electrons, it has 4 Si at 2.34 to 2.42 Å, where C had 4 Si at 1.89 Å. At a charge of +3, with three unpaired electrons, it has 4 Si at 2.43 Å, where C had 4 Si at 1.89 Å.", "In HSE06 some of the charge is in a band at a charge of −1 and −2, so those are left out.", "The defect's own relaxation in HSE06 gained 0.05 eV at +6, 0.02 eV at +5, 0.02 eV at +4, 0.01 eV at +3, 0.01 eV at +2, 0.01 eV at +1 and 0.00 eV at 0.", "At a charge of +1 the defect can capture an electron from the conduction-band bottom, which frees 1.13 eV. The atoms then move, by 1.2 amu^½ Å in mass-weighted distance, and give 0.38 eV to phonons, so the emission peaks at 0.75 eV. Of that relaxation, 0.10 eV is the correction for the cell's size, mostly for the ions' polarisation beyond it. The motion and its forces are only those within the cell. By the forces that set off that motion, the phonons' mean energy is 78 meV, and so the Huang–Rhys factor is 4.8. That makes the band 0.41 eV wide at half its height in the cold, and 0.43 eV at 300 K. The two states' parabolas cross 0.37 eV up, which is the classical barrier to capture without light. Any error in HSE06's gap passes into these energies. Stiff modes rule the phonons' mean energy, so the Huang–Rhys factor is a lower bound. This hybrid's light, as it's calculated here, wasn't checked against measurement.", "Spin–orbit coupling is left out, and could move a level in the 6p shell of Pb by half an eV or more, though hardly one in its 6s shell."], "on DD-RSH-CAM": ["Our DFT code then relaxed the perfect cell and 13 of the defect's structures in DD-RSH-CAM, on the same lattice. The perfect cell's atoms hardly moved. The valence-band top is the perfect cell's highest level, moved by DD-RSH-CAM's step from its k-point to the true top, and the gap of 2.4 eV is DD-RSH-CAM's by our DFT code. DD-RSH-CAM's share of exact exchange falls from 100% at short range to 15% at long range, which is the inverse of the crystal's electronic permittivity, and is half way between at 0.3 Å.", "At each structure's end our DFT code searched for a lower electronic state, with the net spin free. The atoms were held in that search, so it can miss a state that is lower only once they have moved. For the states that count it found none more than 0.03 eV lower.", "With r²SCAN, VASP also relaxed the states that are stable or nearly so in a larger supercell, of 144 atoms whose images lie 12.7 Å apart, and corrected them likewise. That changed their energies by −0.24 eV at +4, −0.26 eV at +3, −0.11 eV at +2, −0.07 eV at +1 and −0.12 eV at 0. DD-RSH-CAM wasn't run in that cell, and its energies at those charges are given the same changes. A still larger cell might move a level by up to as much again, either way. Any other charge takes the change of the nearest one that was repeated without a trapped carrier. Where its own hole is spread and not trapped, that state takes the change of the one without it.", "As the Fermi level rises through the gap, the defect's charge goes from +3 to +2, then +1, then 0. (+3/+2) lies 0.52 eV above the valence-band top and 1.93 eV below the conduction-band bottom. (+2/+1) lies 0.84 eV above the valence-band top and 1.60 eV below the conduction-band bottom. (+1/0) lies 1.28 eV above the valence-band top and 1.17 eV below the conduction-band bottom. No negative state was found to be stable in the gap.", "That puts (+3/+2) 1.75 eV, (+2/+1) 1.37 eV and (+1/0) 0.94 eV below HSE06's conduction-band bottom.", "At a charge of 0, it has 4 Si at 2.32 Å, where C had 4 Si at 1.89 Å. At a charge of +1, with one unpaired electron and 42% of the atoms' spin on one Pb and one Si, it has 4 Si at 2.32 to 2.41 Å, where C had 4 Si at 1.89 Å. At a charge of +2, with two unpaired electrons, it has 4 Si at 2.35 to 2.42 Å, where C had 4 Si at 1.89 Å. At a charge of +3, with three unpaired electrons, it has 4 Si at 2.42 Å, where C had 4 Si at 1.89 Å.", "In DD-RSH-CAM some of the charge is in a band at a charge of −1 and −2, so those are left out.", "The defect's own relaxation in DD-RSH-CAM gained 0.05 eV at +6, 0.03 eV at +5, 0.02 eV at +4, 0.01 eV at +3, 0.01 eV at +2, 0.01 eV at +1 and 0.00 eV at 0.", "At a charge of 0 the defect can capture a hole from the valence-band top, which frees 1.28 eV. The atoms then move, by 1.1 amu^½ Å in mass-weighted distance, and give 0.36 eV to phonons, so the emission peaks at 0.92 eV. Of that relaxation, 0.11 eV is the correction for the cell's size, mostly for the ions' polarisation beyond it. The motion and its forces are only those within the cell. By the forces that set off that motion, the phonons' mean energy is 78 meV, and so the Huang–Rhys factor is 4.5. That makes the band 0.39 eV wide at half its height in the cold, and 0.41 eV at 300 K. The two states' parabolas cross 0.60 eV up, which is the classical barrier to capture without light. Any error in DD-RSH-CAM's gap passes into these energies. Stiff modes rule the phonons' mean energy, so the Huang–Rhys factor is a lower bound. This hybrid's light, as it's calculated here, wasn't checked against measurement.", "Spin–orbit coupling is left out, and could move a level in the 6p shell of Pb by half an eV or more, though hardly one in its 6s shell."]}, "run_times": ["HSE06 single point, with a search for lower states, in our DFT code (72 atoms): 85 s on 8 vCPUs (AMD EPYC).", "HSE06 relaxation, with a search for lower states, in our DFT code (72 atoms): 34 s on 8 vCPUs (AMD EPYC).", "HSE06 band edges of the host in our DFT code (2 atoms): 5 s on 16 vCPUs (AMD EPYC).", "HSE06 relaxation, with a search for lower states, in our DFT code, 13 runs (72 atoms): 11 to 23 s each on one H200.", "DD-RSH-CAM single point, with a search for lower states, in our DFT code (72 atoms): 107 s on 8 vCPUs (AMD EPYC).", "DD-RSH-CAM relaxation, with a search for lower states, in our DFT code (72 atoms): 48 s on 8 vCPUs (AMD EPYC).", "DD-RSH-CAM band edges of the host in our DFT code (2 atoms): 7 s on 16 vCPUs (AMD EPYC).", "DD-RSH-CAM relaxation, with a search for lower states, in our DFT code, 13 runs (72 atoms): 19 to 44 s each on one H200.", "HSE06 single point, with a search for lower states, in our DFT code (72 atoms): 12 s on one H200.", "DD-RSH-CAM single point, with a search for lower states, in our DFT code (72 atoms): 18 s on one H200.", "HSE06 single point of a reference in our DFT code, 2 runs (1 to 4 atoms): 16 to 17 s each on 8 vCPUs (AMD EPYC, Intel Xeon).", "r²SCAN single point, with a search for lower states, in our DFT code, 5 runs (72 atoms): 36 to 59 s each on 8 vCPUs (AMD EPYC, Intel Xeon).", "r²SCAN single point of a reference in our DFT code, 2 runs (1 to 4 atoms): 4 s each on 8 vCPUs (AMD EPYC, Intel Xeon).", "G₀W₀ of the host in our DFT code (2 atoms): 5 s on 16 vCPUs (AMD EPYC).", "G₀W₀ of a doped supercell in our DFT code (72 atoms): 23 s on 16 vCPUs (Intel Xeon)."]}